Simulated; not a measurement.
{"formula": "LaCr4Am3O12", "space_group": "Pm", "property": "refractive index and optical absorption", "method": {"name": "r²SCAN+U by independent particles, moved to HSE06's gap, without excitons, local fields, phonons or spin–orbit coupling", "program": "dft", "known_error": "We have no test on magnets, and in our tests on 54 other crystals with direct gaps over 1.2 eV, it missed the refractive index measured below the gap by 3% on average."}, "notes": ["Spin–orbit coupling, which is left out, splits a partly filled f shell, and may change the gap and this spectrum markedly.", "HSE06 can hold up moments and open a false gap in a compound that is really a metal, as many with one d electron or a mixed valence are.", "The onsets share the error of HSE06's gap. We have no test on such magnets, and in our tests on four magnetic dioxides of actinides HSE06 missed the measured gap by 0.3 eV on average.", "Coordinates of k are in the reciprocal axes of the conventional cell.", "The remaining notes are on the crystal's structure and ground state.", "Nearly all the compounds of Am from which the hull is built are copies of like elements' compounds, so a missing competing phase is likelier than usual.", "A partly filled 5f shell has several states in r²SCAN, and a calculation can end in one that is up to 0.1 eV per atom above the lowest, with another gap and another ranking of the magnetic orders. In our tests against measurement, r²SCAN bound trivalent americium too weakly, by about 0.8 eV for each Am atom, and tetravalent by 0.4. So it can make americium divalent where it really isn't.", "The ground state's moments on americium are the spins alone, without the orbital moments that spin–orbit coupling brings. In trivalent americium, the usual kind, the orbital moment cancels the spin, so americium may really have no moment.", "r²SCAN puts the filled 5f levels of americium too high and the empty ones too low, so the real gap may be much wider than r²SCAN's, as it was by 1.5 to 2 eV in our tests of three dioxides.", "r²SCAN+U can choose the wrong magnetic order, or give one to a crystal that really has none."], "structure": {"cell": {"a": 5.433, "b": 7.762, "c": 5.468, "beta": 90.22}, "sites": [["La", "1a", 0.0063, 0, 0.0128], ["Cr", "2c", 0.0106, 0.2515, 0.5459], ["Cr", "2c", 0.5108, 0.2516, 0.0449], ["Am", "1a", 0.5128, 0, 0.5095], ["Am", "1b", 0.0123, 0.5, 0.0813], ["Am", "1b", 0.5085, 0.5, 0.5796], ["O", "1a", 0.081, 0, 0.5566], ["O", "1a", 0.4514, 0, 0.0603], ["O", "1b", 0.5811, 0.5, 0.0274], ["O", "1b", 0.941, 0.5, 0.5306], ["O", "2c", 0.2102, 0.2872, 0.8458], ["O", "2c", 0.3117, 0.2833, 0.3462], ["O", "2c", 0.7081, 0.2166, 0.7427], ["O", "2c", 0.8095, 0.2216, 0.2473]], "relaxed_in": "r²SCAN+U (U = 1 eV on Cr)", "starting_structure": "a guess, made by putting other elements into another crystal's structure, with its cell estimated from like compounds, by learned potentials and a fit to DFT's volumes"}, "values": {"refractive_index_at_long_wavelengths": 2.24, "electronic_permittivity": 5.02, "refractive_index_at_589_nm": 2.34, "refractive_index_at_589_nm_by_polarisation": {"at 36° from c": 2.3, "at 37° from a": 2.33, "at 11° from b": 2.38}, "birefringence_at_long_wavelengths": 0.044, "birefringence_at_589_nm": 0.071, "abbe_number": 12, "onset_of_direct_absorption_at_1_per_μm_eV": 2.85, "onset_above_band_gap_eV": 0.04, "onset_of_direct_absorption_at_10_per_μm_eV": 3.07, "direct_absorption_at_589_nm_per_μm": 0, "efficiency_of_an_ideal_solar_cell_0.5_μm_thick_by_direct_absorption_percent": 6.5}, "ground_state": {"method": "r²SCAN+U", "program": "dft", "energy_above_hull_meV_per_atom": 3, "magnetic_order": "ferrimagnetic"}, "notes_on_the_results": {"notes": ["Every transition is moved up by 2.40 eV, which makes the least direct gap 2.81 eV, as in HSE06. That is also its band gap.", "The transition across r²SCAN+U's least direct gap, at the zone-boundary point k = (0.5, 0, −0.5), is forbidden or nearly so: its Kane energy 2|p|²/m is under 0.01 eV. No transition at that point up to 3.0 eV higher has a mean Kane energy of 1 eV.", "Some polarisation reaches 1 per μm at 2.81 eV, and at 2.95 eV all of them do, a spread of 0.15 eV. The first polarisation lies at 10° from b and the last at 34° from a, 84° apart.", "Up to 10 eV, the mean ε₂, smoothed by 0.1 eV, has peaks of 3.2 at 3.3 eV and 6.5 at 8.7 eV.", "Sunlight (AM1.5G) offers 3.0 mA/cm² above the band gap of 2.81 eV, of which a film 500 nm thick on a mirror, with no reflection at its front, absorbs 2.8. With only the radiative loss of a perfect absorber with that gap, a film's efficiency would be 6.5%. That is as uncertain as the absorption near the edge.", "The shift exceeds the gap that it corrects, so the strength of the absorption near the edge is uncertain. Where that absorption is strong, the index is uncertain too, even at long wavelengths. In a magnet one shift for all transitions is crude, and those within an ion's own shell, which colour many such crystals, are missing. Its magnetic order, with its orbitals, has less symmetry than the given structure, and so adds to any difference between polarisations. Domains, or warmth, would average that part out. With Am, spin–orbit coupling could lower the edge by anything from almost nothing to about 1.2 eV, and no value from this spectrum is corrected for that. If p, d or f levels of Am form a band edge, spin–orbit coupling mixes them, which can brighten a weak or forbidden transition, though not one that parity forbids, and can shrink the spread between polarisations. r²SCAN+U misplaces the f levels of La and Am, so the transitions from or to them are unreliable."]}, "run_times": {"this_property": ["HSE06 single point with band energies, 2 runs (20 atoms, 32 k-points, bands at 1 k-point, spin-polarised): 9.3 to 10 min each on 16 vCPUs (Intel Xeon).", "PBEsol+U single point, 2 runs (20 atoms, 12 k-points, spin-polarised): 22 to 28 s each on 4 vCPUs (Intel Xeon).", "PBEsol+U search for the lowest filling of the orbitals (20 atoms, 12 k-points, spin-polarised, light settings): 89 s on 4 vCPUs (Intel Xeon).", "r²SCAN+U single point with independent-particle optics, 2 runs (20 atoms, 180 k-points, spin-polarised): 5.3 min (1 k-point for the optics, 91 empty bands) and 30 min (122 empty bands, k·p interpolation between the k-points) on 16 vCPUs (Intel Xeon).", "Together these used 15 vCPU-hours."]}}